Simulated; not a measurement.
{"formula": "PdGaSn", "space_group": "Pnma", "property": "plasma frequency and Fermi velocity", "method": {"name": "r²SCAN", "program": "The DFT code and BoltzTraP2 26.3.1", "known_error": "In our tests on 28 metals, its plasma frequencies missed the measured ones by 13% in the median and were mostly too high, most of all in the magnets Fe and FeSn, at 1.7 and 2.6 times the measured."}, "notes": ["BoltzTraP2 interpolated the bands from 1001 irreducible k-points. The sums over the Fermi surface are at 300 K, without spin–orbit coupling. The plasma frequency is Drude's, unscreened. All electrons are taken to have one mean free path λ, which isn't calculated. Correlations that make electrons heavier are left out.", "The remaining notes are on the crystal's structure and ground state.", "r²SCAN puts grey tin, the reference for Sn, about 0.1 eV per atom too far below white tin, the metal (against the real difference in Mehl et al., arXiv:2010.07168). So a metal's formation energy can be about 0.1 eV too high for each Sn atom, as our fit to measured intermetallics also finds, with a wide scatter. That changes its energy above the hull only where elemental Sn is a competing phase."], "caution": "The crystal's structure or ground state is in some doubt; see the notes after the results.", "structure": {"cell": {"a": 7.938, "b": 4.164, "c": 7.197}, "sites": [["Pd", "4c", 0.0934, 0.25, 0.0861], ["Ga", "4c", 0.0115, 0.25, 0.739], ["Sn", "4c", 0.221, 0.25, 0.4372]], "relaxed_in": "r²SCAN", "starting_structure": "a calculated one from the Open Quantum Materials Database"}, "values": {"plasma_frequency_eV": 5.14, "rms_fermi_velocity_1e5_m_per_s": 7.8, "resistivity_times_mean_free_path_1e-16_ohm_m2": 15.0, "lowest_plasma_frequency_eV": 4.76, "highest_plasma_frequency_eV": 5.57, "resistivity_times_mean_free_path_along_best_axis_1e-16_ohm_m2": 12.8, "resistivity_times_mean_free_path_along_worst_axis_1e-16_ohm_m2": 18.1}, "ground_state": {"method": "r²SCAN", "program": "dft", "energy_above_hull_meV_per_atom": 108, "magnetic_order": "none"}, "notes_on_the_results": {"notes": ["The plasma frequency is 5.57 eV along b, 5.07 along a and 4.76 along c, with a root mean square of 5.14. On their own k-mesh, these sums have 0.33 states per eV and atom at the Fermi level.", "The resistivity times λ is 12.8 × 10⁻¹⁶ Ω m² along b, 15.0 along a and 18.1 along c, with a harmonic mean of 15.0.", "The remaining notes are on the crystal's structure and ground state.", "Another structure of this formula, one from OQMD in space group F-43m, lies 60 meV per atom below the crystal."]}, "run_times": {"this_property": ["r²SCAN single point with band energies, 7 runs (12 atoms, 192 k-points): from 11 s (bands at 320 k-points) to 65 s (bands at 1,001 k-points) on 16 vCPUs, summing to 3.7 min.", "BoltzTraP2, band interpolation and Boltzmann transport, 4 runs (12 atoms, 6 bands): from 3 s (69 irreducible k-points) to 6 s (1,001 irreducible k-points) on 4 vCPUs (AMD EPYC), summing to 18 s.", "Together these used 60 vCPU-minutes."]}}